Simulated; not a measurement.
{"series": "Loss of X from CaX2 as a radical, in the gas", "what_changes": "the ligand X", "about": "These values are gathered from the members' own records, and the series may have further members that aren't given here. A pair of members is compared in the methods that have both. The methods disagree on it if two put it in opposite orders, each by more than any stated margin, and it's otherwise too close to tell if one is within that margin. Signs are counted likewise. A percentage is null where the mean size is within the margin. Agreement between methods doesn't show that they're right.", "quantities": [{"quantity": "the reaction's enthalpy at 298 K, in kJ/mol", "methods_and_checks": ["Single points, in Gaussian bases, on PBE0-D3(BJ) structures, with shared vibrational and spin–orbit terms. CCSD(T) is in a triple-zeta basis, with MP2's correction to quadruple zeta. A member may never have been made. The check that follows covers only the members that are marked as within it. On 36 measured main-group bond enthalpies (nearly all to H, halogens or alkyls, and none of them to Ga or In), ωB97M-V is off by a mean of 10 kJ/mol (3.1%), and passes the marks that were set beforehand."], "members": [{"member": "CaCp2 (X = Cp)", "ωB97M-V": 401.7, "PBE0-D3(BJ)": 383.0, "r²SCAN-D4": 382.3, "ωB97M(2)": 387.9, "CCSD(T)": 396.1}, {"member": "Ca(MeCp)2 (X = MeCp, methylcyclopentadienyl)", "ωB97M-V": 386.4, "PBE0-D3(BJ)": 367.2, "r²SCAN-D4": 365.2, "ωB97M(2)": 373.1, "CCSD(T)": 382.5}, {"member": "Ca(EtCp)2 (X = EtCp, ethylcyclopentadienyl)", "ωB97M-V": 393.7, "PBE0-D3(BJ)": 373.8, "r²SCAN-D4": 372.2, "ωB97M(2)": 380.1, "CCSD(T)": 390.4}, {"member": "Ca(C5Me5)2 (X = C5Me5, pentamethylcyclopentadienyl)", "ωB97M-V": 354.2, "PBE0-D3(BJ)": 334.4, "r²SCAN-D4": 324.5, "ωB97M(2)": 340.8}, {"member": "Ca(allyl)2 (X = allyl, allyl)", "note": "The DFT code warned of allyl in CCSD(T) (reference not lowest), so that method's value is less sure.", "ωB97M-V": 259.5, "PBE0-D3(BJ)": 241.0, "r²SCAN-D4": 239.4, "ωB97M(2)": 241.1, "CCSD(T)": 247.1}, {"member": "CaH2 (X = H)", "ωB97M-V": 264.6, "PBE0-D3(BJ)": 237.8, "r²SCAN-D4": 246.8, "ωB97M(2)": 244.0, "CCSD(T)": 253.7}, {"member": "CaMe2 (X = Me)", "ωB97M-V": 221.1, "PBE0-D3(BJ)": 198.3, "r²SCAN-D4": 191.7, "ωB97M(2)": 202.3, "CCSD(T)": 209.2}, {"member": "CaEt2 (X = Et)", "ωB97M-V": 189.4, "PBE0-D3(BJ)": 167.7, "r²SCAN-D4": 167.6, "ωB97M(2)": 171.9, "CCSD(T)": 183.7}, {"member": "CaF2 (X = F)", "ωB97M-V": 589.5, "PBE0-D3(BJ)": 568.5, "r²SCAN-D4": 586.4, "ωB97M(2)": 569.9, "CCSD(T)": 579.9}, {"member": "CaCl2 (X = Cl)", "ωB97M-V": 491.7, "PBE0-D3(BJ)": 475.1, "r²SCAN-D4": 487.6, "ωB97M(2)": 468.7, "CCSD(T)": 476.6}, {"member": "CaBr2 (X = Br)", "ωB97M-V": 425.7, "PBE0-D3(BJ)": 418.8, "r²SCAN-D4": 431.4, "ωB97M(2)": 415.2, "CCSD(T)": 422.3}, {"member": "CaI2 (X = I)", "ωB97M-V": 353.2, "PBE0-D3(BJ)": 349.6, "r²SCAN-D4": 357.6, "ωB97M(2)": 345.3, "CCSD(T)": 349.5}, {"member": "Ca(NH2)2 (X = NH2, amido)", "ωB97M-V": 329.1, "PBE0-D3(BJ)": 305.5, "r²SCAN-D4": 307.5, "ωB97M(2)": 311.9, "CCSD(T)": 318.9}, {"member": "Ca(NMe2)2 (X = NMe2, dimethylamido)", "ωB97M-V": 265.6, "PBE0-D3(BJ)": 246.5, "r²SCAN-D4": 244.8, "ωB97M(2)": 251.2, "CCSD(T)": 263.5}, {"member": "Ca(NEt2)2 (X = NEt2, diethylamido)", "ωB97M-V": 289.4, "PBE0-D3(BJ)": 268.0, "r²SCAN-D4": 265.1, "ωB97M(2)": 276.0, "CCSD(T)": 290.1}, {"member": "Ca(OH)2 (X = OH, hydroxo)", "ωB97M-V": 460.7, "PBE0-D3(BJ)": 435.3, "r²SCAN-D4": 445.4, "ωB97M(2)": 446.7, "CCSD(T)": 456.0}, {"member": "Ca(OMe)2 (X = OMe, methoxo)", "ωB97M-V": 399.2, "PBE0-D3(BJ)": 372.8, "r²SCAN-D4": 378.4, "ωB97M(2)": 388.5, "CCSD(T)": 403.6}, {"member": "Ca(OEt)2 (X = OEt, ethoxo)", "ωB97M-V": 399.9, "PBE0-D3(BJ)": 372.7, "r²SCAN-D4": 378.4, "ωB97M(2)": 390.3, "CCSD(T)": 406.8}, {"member": "Ca(OiPr)2 (X = OiPr, isopropoxo)", "ωB97M-V": 408.6, "PBE0-D3(BJ)": 381.0, "r²SCAN-D4": 386.6, "ωB97M(2)": 398.0, "CCSD(T)": 413.9}, {"member": "Ca(OtBu)2 (X = OtBu, tert-butoxo)", "ωB97M-V": 410.0, "PBE0-D3(BJ)": 381.8, "r²SCAN-D4": 387.3, "ωB97M(2)": 399.7, "CCSD(T)": 416.1}, {"member": "Ca(OAc)2 (X = OAc, acetato)", "note": "The DFT code warned of OAc in CCSD(T) (other roots, reference not lowest), so that method's value is less sure.", "ωB97M-V": 562.9, "PBE0-D3(BJ)": 527.9, "r²SCAN-D4": 518.6, "ωB97M(2)": 542.5, "CCSD(T)": 555.8}, {"member": "Ca(acac)2 (X = acac, acetylacetonato)", "ωB97M-V": 520.2, "PBE0-D3(BJ)": 503.1, "r²SCAN-D4": 506.6, "ωB97M(2)": 507.4, "CCSD(T)": 515.2}, {"member": "Ca(tfac)2 (X = tfac, trifluoroacetylacetonato)", "ωB97M-V": 538.0, "PBE0-D3(BJ)": 522.1, "r²SCAN-D4": 526.7, "ωB97M(2)": 524.9, "CCSD(T)": 533.3}, {"member": "Ca(thd)2 (X = thd, 2,2,6,6-tetramethyl-3,5-heptanedionato)", "ωB97M-V": 528.4, "PBE0-D3(BJ)": 509.9, "r²SCAN-D4": 512.1, "ωB97M(2)": 515.7}, {"member": "Ca(acnac)2 (X = acnac, 4-methylamino-3-penten-2-onato)", "ωB97M-V": 474.2, "PBE0-D3(BJ)": 453.3, "r²SCAN-D4": 453.2, "ωB97M(2)": 462.4, "CCSD(T)": 470.7}, {"member": "Ca(nacnac)2 (X = nacnac, N,N'-dimethyl-2,4-pentanediiminato)", "ωB97M-V": 429.3, "PBE0-D3(BJ)": 410.1, "r²SCAN-D4": 406.2, "ωB97M(2)": 418.8}, {"member": "Ca(Me-amd)2 (X = Me-amd, N,N'-dimethylacetamidinato)", "note": "The DFT code warned of Me-amd in CCSD(T) (reference not lowest), so that method's value is less sure.", "ωB97M-V": 426.7, "PBE0-D3(BJ)": 402.9, "r²SCAN-D4": 399.9, "ωB97M(2)": 417.1, "CCSD(T)": 426.4}, {"member": "Ca(iPr-fmd)2 (X = iPr-fmd, N,N'-diisopropylformamidinato)", "ωB97M-V": 449.8, "PBE0-D3(BJ)": 427.8, "r²SCAN-D4": 422.3, "ωB97M(2)": 438.3}, {"member": "Ca(iPr-amd)2 (X = iPr-amd, N,N'-diisopropylacetamidinato)", "ωB97M-V": 437.1, "PBE0-D3(BJ)": 413.5, "r²SCAN-D4": 407.3, "ωB97M(2)": 424.8}, {"member": "Ca(guan)2 (X = guan, N,N'-diisopropyl-2-dimethylamidoguanidinato)", "ωB97M-V": 431.4, "PBE0-D3(BJ)": 405.7, "r²SCAN-D4": 397.4, "ωB97M(2)": 416.2}, {"member": "Ca(triaz)2 (X = triaz, 1,3-diisopropyltriazenido)", "ωB97M-V": 432.5, "PBE0-D3(BJ)": 402.4, "r²SCAN-D4": 393.8, "ωB97M(2)": 418.8}, {"member": "Ca(dmae)2 (X = dmae, 2-dimethylaminoethoxo)", "ωB97M-V": 463.8, "PBE0-D3(BJ)": 427.2, "r²SCAN-D4": 413.8, "ωB97M(2)": 452.3, "CCSD(T)": 473.3}, {"member": "Ca(dmap)2 (X = dmap, 1-dimethylamino-2-propoxo)", "ωB97M-V": 466.9, "PBE0-D3(BJ)": 430.2, "r²SCAN-D4": 416.3, "ωB97M(2)": 455.6, "CCSD(T)": 477.2}, {"member": "Ca(dmamp)2 (X = dmamp, 1-dimethylamino-2-methyl-2-propoxo)", "note": "The DFT code warned of dmamp in CCSD(T) (large singles), so that method's value is less sure.", "ωB97M-V": 464.3, "PBE0-D3(BJ)": 426.2, "r²SCAN-D4": 412.2, "ωB97M(2)": 453.1, "CCSD(T)": 475.9}, {"member": "Ca(mmp)2 (X = mmp, 1-methoxy-2-methyl-2-propoxo)", "ωB97M-V": 467.7, "PBE0-D3(BJ)": 435.4, "r²SCAN-D4": 429.7, "ωB97M(2)": 457.1, "CCSD(T)": 476.2}, {"member": "Ca(dmp)2 (X = dmp, 3-dimethylaminopropyl)", "ωB97M-V": 289.2, "PBE0-D3(BJ)": 261.0, "r²SCAN-D4": 249.5, "ωB97M(2)": 275.9, "CCSD(T)": 287.1}], "agreement": {"margin": 4.0, "all methods": {"on_each_member's_sign": {"agree": 36, "disagree": 0}, "on_each_pair's_order": {"agree": 578, "disagree": 22, "too_close_to_tell": 30}}, "PBE0-D3(BJ) against ωB97M-V": {"on_each_member's_sign": {"agree": 36, "disagree": 0}, "on_each_pair's_order": {"agree": 593, "disagree": 4, "too_close_to_tell": 33}, "mean_difference": -23.3, "mean_absolute_difference_as_percent_of_the_mean_size": 5.7, "mean_absolute_difference_in_changes_between_members_as_percent_of_their_mean_size": 7.5}, "r²SCAN-D4 against ωB97M-V": {"on_each_member's_sign": {"agree": 36, "disagree": 0}, "on_each_pair's_order": {"agree": 591, "disagree": 14, "too_close_to_tell": 25}, "mean_difference": -24.0, "mean_absolute_difference_as_percent_of_the_mean_size": 6.0, "mean_absolute_difference_in_changes_between_members_as_percent_of_their_mean_size": 14.0}, "ωB97M(2) against ωB97M-V": {"on_each_member's_sign": {"agree": 36, "disagree": 0}, "on_each_pair's_order": {"agree": 604, "disagree": 0, "too_close_to_tell": 26}, "mean_difference": -13.7, "mean_absolute_difference_as_percent_of_the_mean_size": 3.4, "mean_absolute_difference_in_changes_between_members_as_percent_of_their_mean_size": 3.6}, "CCSD(T) against ωB97M-V": {"on_each_member's_sign": {"agree": 29, "disagree": 0}, "on_each_pair's_order": {"agree": 383, "disagree": 3, "too_close_to_tell": 20}, "mean_difference": -2.13, "mean_absolute_difference_as_percent_of_the_mean_size": 1.6, "mean_absolute_difference_in_changes_between_members_as_percent_of_their_mean_size": 7.1}}}, {"quantity": "the length of the bond that breaks, in Å", "methods_and_checks": ["Relaxed in PBE0-D3(BJ), in the DFT code. On 33 measured gas-phase bond lengths, PBE0-D3(BJ) is off by a mean of 0.009 Å (0.5%), and passes the marks that were set beforehand."], "members": [{"member": "CaH2 (X = H)", "PBE0-D3(BJ)": 2.018}, {"member": "CaMe2 (X = Me)", "PBE0-D3(BJ)": 2.38}, {"member": "CaEt2 (X = Et)", "PBE0-D3(BJ)": 2.344}, {"member": "CaF2 (X = F)", "PBE0-D3(BJ)": 1.987}, {"member": "CaCl2 (X = Cl)", "PBE0-D3(BJ)": 2.451}, {"member": "CaBr2 (X = Br)", "PBE0-D3(BJ)": 2.6}, {"member": "CaI2 (X = I)", "PBE0-D3(BJ)": 2.82}, {"member": "Ca(NH2)2 (X = NH2, amido)", "PBE0-D3(BJ)": 2.156}, {"member": "Ca(NMe2)2 (X = NMe2, dimethylamido)", "PBE0-D3(BJ)": 2.145}, {"member": "Ca(NEt2)2 (X = NEt2, diethylamido)", "PBE0-D3(BJ)": 2.189}, {"member": "Ca(OH)2 (X = OH, hydroxo)", "PBE0-D3(BJ)": 2.023}, {"member": "Ca(OMe)2 (X = OMe, methoxo)", "PBE0-D3(BJ)": 2.023}, {"member": "Ca(OEt)2 (X = OEt, ethoxo)", "PBE0-D3(BJ)": 2.025}, {"member": "Ca(OiPr)2 (X = OiPr, isopropoxo)", "PBE0-D3(BJ)": 2.025}, {"member": "Ca(OtBu)2 (X = OtBu, tert-butoxo)", "PBE0-D3(BJ)": 2.024}]}]}